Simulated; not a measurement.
{"series": "Exchange of hydroxide, oxide or water for C₂H₂O₄, to give W(VI) with n × oxalate, at a net charge of −2", "what_changes": "the number of ligands, n", "about": "These values are gathered from the members' own records, and the series may have further members that aren't given here. A pair of members is compared in the methods that have both. The methods disagree on it if two put it in opposite orders, each by more than any stated margin, and it's otherwise too close to tell if one is within that margin. Signs are counted likewise. A percentage is null where the mean size is within the margin. Agreement between methods doesn't show that they're right.", "quantities": [{"quantity": "log₁₀ K of exchange, with 12 outer waters", "methods_and_checks": ["Single points in def2-TZVPD and SMD water, with any CCSD(T) in a local approximation (DLPNO) and near its basis limit, on B3LYP-D4's structures and vibrations of the lowest forms that a learned potential proposed, at 25 °C. Any CCSD(T) has ωB97M-V's outer waters. All methods share their arrangements, which scatter by about 6 kJ/mol a solute, so small differences between members may be chance. We found too few measured constants of this sort to check it. As a rough guide, this is the check of our binding constants. Against 553 binding constants that were measured, or follow from measured constants, ωB97M-V's values with 12 outer waters were 2.5 powers of ten off on average (50% of their mean size), with a mean error of +1.8.", {"for": ["n = 1", "n = 2"], "about": "The local approximation can err more for a metal's oxo ions than for other species. On seven such reactions it was within 0.04 eV of canonical CCSD(T) for four, and off by 1.0, 2.2 and 2.3 powers of ten for the rest, the last being for HMnO₄'s pKa with no outer waters, which it puts at −2.0 against the canonical −4.3 (about 50% off)."}], "members": [{"member": "n = 1", "note": "[WO₄]²⁻ + C₂H₂O₄ ⇌ [WO₂(C₂O₄)(OH)₂]²⁻.", "ωB97M-V": 12.6, "PBE0-D3(BJ)": 9.1, "r²SCAN-D4": 10.7, "CCSD(T)": 11.0}, {"member": "n = 2", "note": "[WO₂(C₂O₄)(OH)₂]²⁻ + C₂H₂O₄ ⇌ [WO₂(C₂HO₄)(C₂O₄)(OH)]²⁻ + H₂O.", "ωB97M-V": 0.6, "PBE0-D3(BJ)": 0.3, "r²SCAN-D4": -1.2, "CCSD(T)": 1.5}, {"member": "n = 3", "note": "[WO₂(C₂HO₄)(C₂O₄)(OH)]²⁻ + C₂H₂O₄ ⇌ [WO(C₂O₄)₃]²⁻ + 2 H₂O.", "ωB97M-V": -4.0, "PBE0-D3(BJ)": -5.6, "r²SCAN-D4": -4.4}], "agreement": {"margin": 0.5, "all methods": {"on_each_member's_sign": {"agree": 2, "disagree": 1}, "on_each_pair's_order": {"agree": 3, "disagree": 0}}, "PBE0-D3(BJ) against ωB97M-V": {"on_each_member's_sign": {"agree": 2, "disagree": 0, "too_close_to_tell": 1}, "on_each_pair's_order": {"agree": 3, "disagree": 0}, "mean_difference": -1.8, "mean_absolute_difference_as_percent_of_the_mean_size": 31.4, "mean_absolute_difference_in_changes_between_members_as_percent_of_their_mean_size": 19.3}, "r²SCAN-D4 against ωB97M-V": {"on_each_member's_sign": {"agree": 2, "disagree": 1}, "on_each_pair's_order": {"agree": 3, "disagree": 0}, "mean_difference": -1.37, "mean_absolute_difference_as_percent_of_the_mean_size": 23.8, "mean_absolute_difference_in_changes_between_members_as_percent_of_their_mean_size": 9.0}, "CCSD(T) against ωB97M-V": {"on_each_member's_sign": {"agree": 2, "disagree": 0}, "on_each_pair's_order": {"agree": 1, "disagree": 0}, "mean_difference": -0.35, "mean_absolute_difference_as_percent_of_the_mean_size": 18.9, "mean_absolute_difference_in_changes_between_members_as_percent_of_their_mean_size": 20.8}}}, {"quantity": "log₁₀ K of exchange, with no outer waters", "methods_and_checks": ["Single points in def2-TZVPD and SMD water, with any CCSD(T) in a local approximation (DLPNO) and near its basis limit, on B3LYP-D4's structures and vibrations of the lowest forms that a learned potential proposed, at 25 °C. Each species' form was chosen by ωB97M-V, allowing for outer waters, and so needn't be its lowest without them, or in another method. We found too few measured constants of this sort to check it. As a rough guide, this is the check of our binding constants. Against 553 binding constants that were measured, or follow from measured constants, ωB97M-V's values with no outer waters were 9.3 powers of ten off on average (185% of their mean size), with a mean error of +9.3.", {"for": ["n = 1", "n = 2"], "about": "The local approximation can err more for a metal's oxo ions than for other species. On seven such reactions it was within 0.04 eV of canonical CCSD(T) for four, and off by 1.0, 2.2 and 2.3 powers of ten for the rest, the last being for HMnO₄'s pKa with no outer waters, which it puts at −2.0 against the canonical −4.3 (about 50% off)."}]}, {"quantity": "the product's shortest bond from the centre to that ligand, in Å", "methods_and_checks": ["B3LYP-D4 in C-PCM water, with no outer waters. Each species' form was chosen by ωB97M-V, allowing for outer waters, and so needn't be its lowest without them, or in another method."], "members": [{"member": "n = 1", "note": "In [WO₂(C₂O₄)(OH)₂]²⁻.", "B3LYP-D4": 2.234}, {"member": "n = 2", "note": "In [WO₂(C₂HO₄)(C₂O₄)(OH)]²⁻.", "B3LYP-D4": 2.08}, {"member": "n = 3", "note": "In [WO(C₂O₄)₃]²⁻.", "B3LYP-D4": 2.042}]}]}